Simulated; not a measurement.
{"formula": "C24H18N6", "space_group": "P-1", "property": "effective masses", "method": {"name": "r²SCAN+rVV10 without spin–orbit coupling or phonons, as the bare bands' conductivity masses, averaged over each edge's carriers at 300 K", "program": "The DFT code and BoltzTraP2 26.3.1", "known_error": "We have no test on crystals of molecules, whose masses depend strongly on the functional, and whose real carriers often hop as small polarons."}, "notes": ["A carrier's mass is the harmonic mean over directions.", "The distance to the next band is the least at one k-point, among the states within 0.1 eV of the edge.", "Coordinates of k are in the reciprocal axes of the conventional cell."], "caution": "Some of these results are doubtful; see the notes after them.", "structure": {"cell": {"a": 6.697, "b": 8.496, "c": 9.448, "alpha": 70.18, "beta": 71.23, "gamma": 68.5}, "sites": [["C", "2i", 0.0206, 0.2536, 0.368], ["C", "2i", 0.0447, 0.4147, 0.2744], ["C", "2i", 0.0712, 0.9627, 0.4389], ["C", "2i", 0.1306, 0.0977, 0.3138], ["C", "2i", 0.1751, 0.4204, 0.126], ["C", "2i", 0.215, 0.0461, 0.8017], ["C", "2i", 0.2612, 0.108, 0.1635], ["C", "2i", 0.281, 0.2691, 0.0706], ["C", "2i", 0.3584, 0.0257, 0.6473], ["C", "2i", 0.4139, 0.1624, 0.5343], ["C", "2i", 0.4464, 0.8557, 0.6138], ["C", "2i", 0.4723, 0.5646, 0.704], ["H", "2i", 0.0351, 0.4679, 0.6839], ["H", "2i", 0.0472, 0.0491, 0.8096], ["H", "2i", 0.2195, 0.7001, 0.4232], ["H", "2i", 0.1962, 0.5447, 0.0504], ["H", "2i", 0.2091, 0.1666, 0.8223], ["H", "2i", 0.2748, 0.9353, 0.8932], ["H", "2i", 0.3458, -0.0098, 0.1225], ["H", "2i", 0.3575, 0.2908, 0.5564], ["H", "2i", 0.3808, 0.281, 0.9539], ["N", "2i", 0.0992, 0.7866, 0.4816], ["N", "2i", 0.3939, 0.7216, 0.7245], ["N", "2i", 0.4676, 0.582, 0.3003]], "relaxed_in": "r²SCAN+rVV10", "starting_structure": "a measured one from the Crystallography Open Database"}, "values": {"electron_mass_mₑ": 0.9, "electron_masses_by_direction_mₑ": {"at 6° from a": 0.34, "at 15° from the normal to the ac plane": 2.9, "normal to the ab plane": 31}, "electron_density_of_states_mass_mₑ": 2.1, "effective_density_of_conduction_states_at_300_K_per_cm3": 7.5e+19, "conduction_bottom_at": "zone-boundary point k = (0, 0, 0.5)", "distance_to_the_next_conduction_band_eV": 2.57, "hole_mass_mₑ": 2.1, "hole_masses_by_direction_mₑ": {"at 3° from a": 0.85, "at 10° from [01−1]": 5.0, "at 5° from [1−1−1]": 26}, "hole_density_of_states_mass_mₑ": 3.4, "effective_density_of_valence_states_at_300_K_per_cm3": 1.6e+20, "valence_top_at": "zone-boundary point k = (0, 0.5, 0.5)", "distance_to_the_next_valence_band_eV": 0.44}, "ground_state": {"method": "r²SCAN+rVV10", "program": "dft", "energy_above_hull_meV_per_atom": 233, "magnetic_order": "none"}, "notes_on_the_results": {"notes": ["The gap of these bands, 0.20 eV, is well under HSE06's with spin–orbit coupling, 0.49, so their edges may be other states than the real ones, or have other shapes.", "The remaining notes are on the crystal's structure and ground state.", "Its volume ends 6% smaller than in the measured structure from which it began. The calculation leaves out thermal and zero-point expansion.", "In r²SCAN+rVV10, a gap as narrow as this crystal's is often half the real one, or less."]}, "run_times": {"this_property": ["r²SCAN+rVV10 single point with band energies, 6 runs (48 atoms, 60 k-points): from 14 s (bands at 32 k-points) to 35 s (bands at 320 k-points) on 16 vCPUs (AMD EPYC), summing to 2.3 min.", "BoltzTraP2, band interpolation and Boltzmann transport (48 atoms, 2 bands, 557 irreducible k-points): 25 s on 4 vCPUs (AMD EPYC).", "Together these used 38 vCPU-minutes."]}}